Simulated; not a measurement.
{"formula": "Mg3Nb6O11", "space_group": "P-3m1", "property": "phonon spectrum", "method": {"name": "harmonic phonons by finite displacements in r²SCAN", "program": "The DFT code for the forces and phonopy 4.13 for the interpolation, with our own scripts for the force constants and sums", "known_error": "In our tests of r²SCAN on insulators without moments, the highest optical frequency at Γ, without any longitudinal shift, was typically 1.3% from the measured one (91 crystals) and the entropy at 298 K 1.2% (62), with nine in ten within about 6 and 4%, but one soft polar mode was 30% too low."}, "notes": ["The force constants are from frozen waves at 4 distinct wavevectors, on a superlattice that is at least 12 Å across.", "The LO–TO splitting is from Born charges and ε∞ found by perturbation theory with r²SCAN.", "The optical frequencies at Γ are without the shift of the longitudinal modes.", "The sums over the modes are given whether or not the crystal survives to each temperature, and leave out anharmonicity and thermal expansion.", "An instability between the calculated wavevectors could be missed, as could a weak one to a uniform strain.", "The Debye temperature is that of a Debye spectrum with the same mean frequency, and can lie far from the usual one, which rests on the sound waves.", "The dispersion's lines are in the reciprocal axes of the conventional cell, and run from Γ up to the wave that doubles the primitive cell. A point with * is interpolated, which is least sure for the lowest branches, and can make a real mode imaginary. At ζ = 0 the longitudinal modes have their shift for that direction."], "structure": {"cell": {"a": 6.049, "c": 7.467}, "sites": [["Mg", "1a", 0, 0, 0], ["Mg", "2d", "1/3", "2/3", 0.0765], ["Nb", "6i", 0.1544, 0.8456, 0.653], ["O", "2d", "1/3", "2/3", 0.8123], ["O", "3f", 0.5, 0, 0.5], ["O", "6i", 0.1559, 0.8441, 0.1733]], "relaxed_in": "r²SCAN", "starting_structure": "a measured one from the Crystallography Open Database"}, "values": {"has_imaginary_modes": false, "highest_frequency_cm-1": 736, "optical_frequencies_at_gamma_cm-1": [151, 160, 160, 191, 202, 202, 220, 220, 221, 221, 262, 262, 270, 270, 274, 282, 292, 292, 292, 317, 323, 323, 358, 358, 358, 358, 366, 374, 374, 382, 382, 402, 402, 404, 405, 408, 408, 432, 435, 435, 468, 468, 477, 477, 489, 496, 535, 543, 552, 573, 573, 594, 594, 604, 604, 630, 709], "highest_longitudinal_frequency_at_gamma_cm-1": 731, "frequencies_at_zone_boundary_cm-1": {"A": [63, 63, 125, 125, 135, 154, 189, 214, 214, 225, 227, 227, 230, 230, 265, 265, 266, 276, 276, 283, 283, 295, 300, 300, 330, 345, 363, 363, 366, 366, 370, 370, 383, 395, 402, 402, 402, 410, 410, 423, 438, 438, 466, 466, 476, 476, 491, 492, 498, 535, 542, 564, 564, 580, 601, 601, 605, 605, 702, 736], "M": [107, 110, 131, 152, 161, 191, 202, 209, 212, 216, 217, 220, 234, 255, 264, 266, 269, 270, 282, 284, 296, 297, 299, 311, 320, 342, 348, 348, 353, 355, 373, 375, 379, 385, 399, 402, 402, 410, 411, 426, 429, 429, 433, 457, 468, 480, 493, 499, 514, 521, 535, 537, 564, 592, 601, 604, 613, 637, 667, 716], "L": [120, 123, 130, 135, 138, 168, 199, 207, 208, 224, 240, 241, 252, 257, 257, 261, 273, 278, 280, 288, 291, 293, 302, 309, 311, 314, 343, 355, 363, 364, 368, 371, 380, 383, 387, 398, 403, 403, 412, 424, 440, 445, 445, 449, 450, 481, 482, 501, 516, 534, 537, 540, 560, 565, 589, 609, 621, 646, 671, 716]}, "dispersion_cm-1": {"(ζ, 0, 0)": {"ζ = 0": [0, 0, 0, 151, 160, 160, 191, 203, 203, 221, 221, 221, 221, 262, 262, 270, 273, 274, 282, 291, 292, 292, 317, 323, 323, 358, 358, 358, 358, 366, 374, 382, 382, 392, 402, 404, 405, 408, 408, 424, 432, 435, 440, 468, 468, 477, 489, 489, 496, 535, 543, 552, 573, 583, 594, 594, 605, 630, 695, 709], "ζ = 1/4*": [63, 65, 119, 146, 161, 165, 197, 205, 205, 215, 219, 232, 232, 250, 254, 263, 274, 279, 282, 289, 295, 304, 311, 313, 324, 340, 349, 356, 360, 365, 371, 373, 389, 390, 396, 400, 404, 409, 417, 418, 433, 433, 433, 460, 469, 478, 488, 500, 507, 527, 540, 542, 571, 587, 600, 600, 607, 631, 680, 715], "ζ = 1/2": [107, 110, 131, 152, 161, 191, 202, 209, 212, 216, 217, 220, 234, 255, 264, 266, 269, 270, 282, 284, 296, 297, 299, 311, 320, 342, 348, 348, 353, 355, 373, 375, 379, 385, 399, 402, 402, 410, 411, 426, 429, 429, 433, 457, 468, 480, 493, 499, 514, 521, 535, 537, 564, 592, 601, 604, 613, 637, 667, 716]}, "(ζ, ζ, 0)": {"ζ = 0": [0, 0, 0, 151, 160, 160, 191, 203, 203, 221, 221, 221, 221, 262, 262, 270, 273, 274, 282, 291, 292, 292, 317, 323, 323, 358, 358, 358, 358, 366, 374, 382, 382, 392, 402, 404, 405, 408, 408, 424, 432, 435, 440, 468, 468, 477, 489, 489, 496, 535, 543, 552, 573, 583, 594, 594, 605, 630, 695, 709], "ζ = 1/3*": [112, 137, 149, 149, 162, 162, 207, 207, 210, 210, 215, 243, 243, 254, 262, 265, 265, 276, 276, 283, 290, 295, 303, 303, 330, 330, 336, 346, 354, 354, 382, 382, 385, 389, 389, 401, 407, 407, 410, 426, 426, 430, 435, 463, 463, 467, 497, 497, 519, 533, 533, 552, 552, 584, 602, 605, 605, 656, 656, 709], "ζ = 1/2": [107, 110, 131, 152, 161, 191, 202, 209, 212, 216, 217, 220, 234, 255, 264, 266, 269, 270, 282, 284, 296, 297, 299, 311, 320, 342, 348, 348, 353, 355, 373, 375, 379, 385, 399, 402, 402, 410, 411, 426, 429, 429, 433, 457, 468, 480, 493, 499, 514, 521, 535, 537, 564, 592, 601, 604, 613, 637, 667, 716]}, "(0, 0, ζ)": {"ζ = 0": [0, 0, 0, 151, 160, 160, 191, 203, 203, 221, 221, 221, 221, 262, 262, 270, 270, 280, 282, 291, 291, 292, 322, 323, 323, 358, 358, 358, 358, 366, 374, 374, 382, 382, 402, 402, 404, 405, 408, 408, 435, 435, 468, 468, 477, 477, 489, 490, 496, 535, 543, 573, 573, 582, 594, 594, 605, 605, 709, 731], "ζ = 1/4*": [41, 41, 84, 142, 142, 153, 190, 211, 211, 223, 223, 226, 226, 261, 261, 261, 270, 270, 273, 289, 291, 291, 311, 311, 331, 349, 359, 359, 365, 365, 371, 371, 382, 392, 403, 403, 403, 407, 407, 415, 437, 437, 467, 467, 477, 477, 489, 491, 497, 535, 542, 568, 568, 581, 598, 598, 605, 605, 705, 734], "ζ = 1/2": [63, 63, 125, 125, 135, 154, 189, 214, 214, 225, 227, 227, 230, 230, 265, 265, 266, 276, 276, 283, 283, 295, 300, 300, 330, 345, 363, 363, 366, 366, 370, 370, 383, 395, 402, 402, 402, 410, 410, 423, 438, 438, 466, 466, 476, 476, 491, 492, 498, 535, 542, 564, 564, 580, 601, 601, 605, 605, 702, 736]}}, "density_of_states": {"bin_width_cm-1": 40, "percent_of_modes": [0, 1, 2, 6, 2, 10, 9, 10, 7, 12, 10, 7, 5, 5, 5, 4, 2, 2, 0]}, "mean_frequency_cm-1": 371, "mean_frequency_by_element_cm-1": {"Mg": 334, "Nb": 252, "O": 445}, "debye_temperature_of_the_mean_frequency_K": 711, "widest_gap_cm-1": 0, "zero_point_energy_meV_per_atom": 68.9, "vibrational_free_energy_meV_per_atom": {"50 K": 69, "100 K": 68, "200 K": 62, "298 K": 49, "600 K": -27, "1000 K": -184}, "vibrational_entropy_J_per_K_mol_atoms": {"50 K": 0.5, "100 K": 2.6, "200 K": 9.5, "298 K": 16.2, "600 K": 31.2, "1000 K": 43.4}, "isochoric_heat_capacity_J_per_K_mol_atoms": {"50 K": 1.3, "100 K": 5.8, "200 K": 14.5, "298 K": 18.9, "600 K": 23.2, "1000 K": 24.3}, "isochoric_specific_heat_at_298_K_J_per_g_K": 0.47, "mean_on_site_force_constant_N_per_m": {"Mg": 177, "Nb": 408, "O": 203}, "rms_displacement_along_one_axis_at_298_K_Å": {"Mg": 0.069, "Nb": 0.051, "O": 0.069}, "rms_displacement_along_one_axis_at_0_K_Å": {"Mg": 0.049, "Nb": 0.03, "O": 0.052}, "rms_displacement_by_axis_at_298_K_Å": {"Mg": {"c": 0.064, "perpendicular to c": 0.071}, "Nb": {"c": 0.051, "perpendicular to c": 0.051}, "O": {"c": 0.068, "perpendicular to c": 0.069}}}, "ground_state": {"method": "r²SCAN", "program": "dft", "energy_above_hull_meV_per_atom": 0, "magnetic_order": "none"}, "notes_on_the_results": {"notes": ["The zone's boundary is listed only where a wave doubles the cell. The softest mode there has 79% of its kinetic energy on Nb and 18% on O, and moves the atoms mostly perpendicular to c.", "The spectrum has no gap wider than 6 cm⁻¹.", "The remaining notes are on the crystal's structure and ground state.", "At its size, the gap in r²SCAN is typically 20 to 40% too narrow, by our tests, and can be under half the real one."]}, "run_times": {"this_property": ["r²SCAN single point (20 atoms, 288 k-points): 26 s on 4 vCPUs (AMD EPYC).", "r²SCAN single point, 63 runs: from 22 s (20 atoms, 288 k-points) to 2.5 min (40 atoms, 144 k-points) on 16 vCPUs, summing to 69 min.", "r²SCAN DFPT permittivity and Born charges with their ground state (20 atoms, 5×5×5 k-mesh, further k-points of its own for the field's response): 12 s on 16 vCPUs (AMD EPYC).", "phonopy, phonon spectrum and thermal properties from given force constants (20 atoms): 6 s on 4 vCPUs (AMD EPYC).", "phonopy, phonon density of states from given force constants (20 atoms): 6 s on 4 vCPUs (Intel Xeon).", "phonopy, phonon dispersion from given force constants (20 atoms): 1 s on 4 vCPUs (Intel Xeon).", "Together these used 18 vCPU-hours."]}}